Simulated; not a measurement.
{"formula": "Cs2OsO3", "space_group": "P6_3/mmc", "property": "effective masses", "method": {"name": "r²SCAN+rVV10 without spin–orbit coupling or phonons, as the bare bands' conductivity masses, averaged over each edge's carriers at 300 K", "program": "The DFT code and BoltzTraP2 26.3.1"}, "notes": ["A carrier's mass is the harmonic mean over directions.", "The distance to the next band is the least at one k-point, among the states within 0.1 eV of the edge.", "Spin–orbit coupling on its heavy atoms can change the masses markedly.", "The moments are held in their order, which a real crystal may have lost at 300 K. Another order, even of nearly the same energy, can halve or double a heavy mass.", "Values are capped at 50 mₑ. A heavier mass is only rough, and the interpolation's noise can make it far too light.", "The remaining notes are on the crystal's structure and ground state.", "Without a U, the gap in r²SCAN+rVV10 of a compound with moments on an open d shell can be several times too narrow.", "With spin–orbit coupling a gap in r²SCAN+rVV10 is usually too narrow, so it needn't be nearer the real one than the gap without.", "The magnetic orders were compared without spin–orbit coupling, which is strong on Os, and can change which is lowest.", "r²SCAN+rVV10 can choose the wrong magnetic order, or give one to a crystal that really has none."], "caution": "Some of these results are doubtful; see the notes after them.", "structure": {"cell": {"a": 6.766, "c": 8.226}, "sites": [["Cs", "2a", 0, 0, 0], ["Cs", "2c", "1/3", "2/3", 0.25], ["Os", "2d", "1/3", "2/3", 0.75], ["O", "6h", 0.8183, 0.6366, 0.25]], "relaxed_in": "r²SCAN+rVV10", "starting_structure": "a calculated one from the Alexandria database"}, "values": {"electron_mass_mₑ": "over 50", "electron_masses_by_direction_mₑ": {"in the ab plane": "over 50", "along c": "over 50"}, "electron_density_of_states_mass_mₑ": 43, "effective_density_of_conduction_states_at_300_K_per_cm3": 7.1e+21, "conduction_bottom_at": "H", "distance_to_the_next_conduction_band_of_its_spin_eV": 0.0, "hole_mass_mₑ": "over 50", "hole_masses_by_direction_mₑ": {"in the ab plane": "over 50", "along c": "over 50"}, "hole_density_of_states_mass_mₑ": 36, "effective_density_of_valence_states_at_300_K_per_cm3": 5.5e+21, "valence_top_at": "K", "distance_to_the_next_valence_band_of_its_spin_eV": 0.0}, "ground_state": {"method": "r²SCAN+rVV10", "program": "dft", "energy_above_hull_meV_per_atom": 67, "magnetic_order": "antiferromagnetic"}, "notes_on_the_results": {"notes": ["Electrons, whose edge lies at H: 100 mₑ in the ab plane and 760 along c, with a harmonic mean of 140. Their density-of-states mass, with all bands and valleys, is 43.2 mₑ. At the edge's own wavevector, the next band of its spin lies 0.06 eV higher. Among the states within 0.1 eV of the edge, that vertical distance falls to zero.", "The valence band comes within 0.02 eV of its top at H too.", "Holes, whose edge lies at K: 180 mₑ in the ab plane and 830 along c, with a harmonic mean of 250. Their band comes within 0.02 eV of that edge at H, where the gap counts as direct. Their density-of-states mass, with all bands and valleys, is 36.1 mₑ. At the edge's own wavevector, the next band of its spin lies 0.03 eV lower. Among the states within 0.1 eV of the edge, that vertical distance falls to zero.", "The gap of these bands, 1.89 eV, is well under HSE06's, 3.20, so their edges may be other states than the real ones, or have other shapes."], "on_the_method": {"known_error": "We have no test on magnets or on bands as narrow as its electrons' and holes', whose masses depend strongly on the functional, and whose real carriers often hop as small polarons."}}, "run_times": {"this_property": ["r²SCAN+rVV10 single point with band energies, 5 runs (12 atoms, 180 k-points, spin-polarised): from 12 s (bands at 21 k-points) to 81 s (bands at 320 k-points) on 16 vCPUs, summing to 2.9 min.", "BoltzTraP2, band interpolation and Boltzmann transport (12 atoms, 8 bands, 21 irreducible k-points): 3 s on 4 vCPUs (AMD EPYC).", "Together these used 47 vCPU-minutes."]}}